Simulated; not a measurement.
{"formula": "ZrNbCu", "space_group": "P4/nmm", "property": "relaxed structure and formation energy", "method": {"name": "r²SCAN", "program": "dft", "known_error": "On alloys and other crystals with few anions or none in our tests, it missed measured formation enthalpies by 0.05 eV per atom and volumes by 1.5% on average. Its competing phases and elements may have used one too. Put on one zero, their energies agreed within 0.13 meV per atom in nine of ten, but about one magnetic run in fifty ended in another state."}, "notes": ["A learned potential took the relaxation's first steps, and DFT finished it. No distortion of lower symmetry was looked for, except any that an order of spins or orbitals brings, so the crystal may be unstable against one.", "The hull is built from a list of measured and predicted phases of these elements, in the same method. Most of those were relaxed by a learned potential and then loosely by DFT, which in a few left the potential's cell as it was.", "In our tests the cohesive energies of 22 transition metals missed by 0.4 eV per atom on average, and a compound carries its elements' errors in proportion.", "The states at the Fermi level are averaged over about 0.1 eV.", "The formation energy is relative to ω-Zr (lower in r²SCAN than its usual form), bcc Nb and fcc Cu.", "Our list of phases has no other structure of this formula, so none was compared."], "values": {"formation_energy_eV_per_atom": -0.076, "energy_above_hull_meV_per_atom": 34, "cohesive_energy_eV_per_atom": 5.41, "band_gap_eV": 0.0, "states_at_fermi_level_per_eV_per_atom": 0.84, "unenhanced_sommerfeld_coefficient_mJ_per_K2_per_mol_of_atoms": 1.97, "density_g_per_cm3": 7.83, "volume_Å3_per_atom": 17.5, "magnetic_order": "none", "dimensions_of_bonding": 3, "is_polar": false, "nearest_neighbours_Å": {"Cu–Cu": 2.67, "Zr–Cu": 2.74, "Nb–Nb": 2.8}, "neighbours": {"Zr": "5 Cu (1 at 2.74 and 4 at 2.81 Å), 5 Nb (4 at 2.98 and 1 at 3.30 Å) and 4 Zr at 3.35 Å", "Nb": "8 Nb (4 at 2.80 and 4 at 3.35 Å), 5 Zr (4 at 2.98 and 1 at 3.30 Å) and 1 Cu at 3.32 Å", "Cu": "4 Cu at 2.67 Å, 5 Zr (1 at 2.74 and 4 at 2.81 Å) and 1 Nb at 3.32 Å"}, "lowest_mixture_of_other_formulas": [{"formula": "Zr7Cu10", "space_group": "Cmce", "share_of_atoms": 0.436, "formation_energy_eV_per_atom": -0.183, "structure_is_from": "the Materials Project"}, {"formula": "Nb", "share_of_atoms": 0.333}, {"formula": "Zr2Cu", "space_group": "I4/mmm", "share_of_atoms": 0.231, "formation_energy_eV_per_atom": -0.128, "structure_is_from": "the Materials Project"}], "energy_above_that_mixture_meV_per_atom": 34}, "structure": {"origin_choice": 2, "cell": {"a": 3.348, "c": 9.367}, "sites": [["Zr", "2c", 0.25, 0.25, 0.227], ["Nb", "2c", 0.25, 0.25, 0.5797], ["Cu", "2c", 0.25, 0.25, 0.9341]], "relaxed_in": "r²SCAN", "before_relaxation": {"source": "a calculated one from the Alexandria database", "space_group": "P4/nmm", "origin_choice": 2, "cell": {"a": 3.364, "c": 9.46}, "sites": [["Zr", "2c", 0.25, 0.25, 0.2288], ["Nb", "2c", 0.25, 0.25, 0.5804], ["Cu", "2c", 0.25, 0.25, 0.9335]]}}, "notes_on_the_results": {"notes": ["The relaxed crystal is itself among the listed phases, one from Alexandria.", "No lower state came from starting with parallel or opposed spins."]}, "run_times": {"relaxation_and_ground_state": ["The learned potential PET-MAD, first guess at the structure, which DFT may not use (6 atoms): 16 s on 4 vCPUs (Intel Xeon).", "r²SCAN single point, 15 runs: from 4 s (6 atoms, 288 k-points, light settings) to 36 s (12 atoms, 144 k-points, spin-polarised, light settings) on 4 vCPUs, summing to 3.2 min.", "r²SCAN relaxation (6 atoms, 384 k-points, 6 steps): 21 s on 4 vCPUs (Intel Xeon Platinum 8375C).", "r²SCAN single point with band energies (6 atoms, 432 k-points, bands at 205 k-points): 8 s on 4 vCPUs (AMD EPYC).", "Together these used 16 vCPU-minutes."]}}